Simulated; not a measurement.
{"formula": "SrAl2SiO3N2", "space_group": "P2_12_12_1", "property": "elastic stiffness", "method": {"name": "r²SCAN, from the stresses under strains of about 1% with the atoms relaxed, at 0 K", "program": "dft", "known_error": "In our tests of r²SCAN on semiconductors and insulators without moments, the bulk modulus was typically 6% from the measured one (167 crystals), and the shear modulus 4%, mostly too high (57)."}, "notes": ["The constants are the independent ones, in Voigt's notation, with x along a and y in the plane of a and b.", "The first three moduli are a polycrystal's, as Hill's means of Reuss's and Voigt's bounds, and they give the sound speeds and the Debye temperature. The hydrostatic bulk modulus is a single crystal's, in the limit of zero pressure. The minimum conductivity is Cahill's estimate of what vibrations alone would carry in the same solid fully disordered, at high temperature, and isn't the crystal's.", "An elastically stable crystal can still have unstable vibrations.", "The remaining notes are on the crystal's structure and ground state.", "The gap in r²SCAN is typically 20 to 30% too narrow, by our tests."], "structure": {"cell": {"a": 4.934, "b": 8.066, "c": 11.311}, "sites": [["Sr", "4a", 0.0155, 0.0429, 0.164], ["Al", "4a", 0.0032, 0.1632, 0.8382], ["Al", "4a", 0.0143, 0.4715, 0.0427], ["Si", "4a", 0.0031, 0.2979, 0.5747], ["O", "4a", 0.0452, 0.3466, 0.9169], ["O", "4a", 0.1276, 0.2084, 0.6955], ["O", "4a", 0.1517, 0.3689, 0.1679], ["N", "4a", 0.169, 0.9804, 0.9044], ["N", "4a", 0.21, 0.6565, 0.9922]], "relaxed_in": "r²SCAN", "starting_structure": "a calculated one from the Materials Project"}, "values": {"bulk_modulus_GPa": 126, "shear_modulus_GPa": 69.3, "young_modulus_GPa": 176, "poisson_ratio": 0.27, "elastically_stable": true, "elastic_constants_GPa": {"C11": 219, "C12": 86.8, "C13": 65.2, "C22": 257, "C23": 95.0, "C33": 183, "C44": 68.2, "C55": 62.2, "C66": 82.2}, "density_g_per_cm3": 3.63, "hydrostatic_bulk_modulus_GPa": 124, "bulk_modulus_bounds_GPa": [124, 128], "shear_modulus_bounds_GPa": [68.6, 70.0], "universal_anisotropy_index": 0.13, "bulk_over_shear_modulus": 1.82, "young_moduli_along_x_y_z_GPa": [182, 193, 142], "linear_compressibilities_along_x_y_z_per_TPa": [2.86, 1.59, 3.61], "longitudinal_sound_speed_km_per_s": 7.76, "transverse_sound_speed_km_per_s": 4.37, "mean_sound_speed_km_per_s": 4.86, "debye_temperature_K": 624, "minimum_lattice_thermal_conductivity_W_per_m_K": 1.7}, "measured": ["Measured: density 3.701 g/cm³ (orthorhombic, calculated from lattice parameters)."], "ground_state": {"method": "r²SCAN", "program": "dft", "energy_above_hull_meV_per_atom": 3, "magnetic_order": "none"}, "run_times": {"this_property": ["r²SCAN relaxation in a fixed cell for the elastic constants, 7 runs (36 atoms, 54 k-points): from 21 s (2 steps) to 54 s (6 steps) on 16 vCPUs (AMD EPYC), summing to 4.8 min."]}}